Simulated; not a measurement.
{"what": "the Al 2p, Ti 2p and O 1s XPS lines at a defect", "defect": "Al in place of N", "place": "2.4 Å from the electrode's outer plane at interface 1", "stack": "monoclinic HfO₂(010) between TiN(001) electrodes with 3.7 more O per nm²", "series": ["XPS lines: The electrode's outermost N site at interface 1, in a stack of monoclinic HfO₂(010) between TiN(001) electrodes with 3.7 more O per nm², by what takes it"], "model": "The clean cell has 296 atoms and an area of 107 Å², with sides of 10.6 and 10.7 Å. It repeats the electrode and the oxide with no vacuum, so it's a shorted capacitor with two interfaces, whose outer planes of metal are 21.8 Å apart. The electrode is 5 atomic planes of rock-salt TiN(001). It's strained by +2.5% and −3.0% in the plane, to fit the oxide, which has r²SCAN's lattice. The oxide has 4 O atoms beyond its formula for each interface. From interface 1 to 2, its planes of 8 cations have 12, 16, 16, 16, 16, 16, 16 and 12 O atoms before, between and after them. The learned potential PET-MAD annealed its faces from 2200 K, with springs that kept the electrode whole and the layers from mixing. r²SCAN took the lowest of 3 such stacks, tried 14 local disturbances on it (none of the last round lowered it by over 0.06 eV), and relaxed its atoms and period. It is one model, and a real interface has many structures. ", "method": "XPS binding energies by ΔSCF in VASP 6.6.1, with plane waves to 420 eV and PAW potentials, in the meta-GGA r²SCAN, the meta-GGA LAK and the GGA PBEsol, each self-consistent. A binding energy is the total energy with one core electron taken from one atom, less the ground state's, with the atoms held. The valence electrons relax about the hole. The hole is spherical and has no spin, and the other core electrons are frozen, so there are no multiplets, spin–orbit splittings, satellites or widths. The structures were relaxed beforehand in our DFT code's r²SCAN. The runs have the one k-point (¼, ¼, 0), 0.2 eV of Gaussian smearing and no spin. The electron goes to the Fermi level, so the cell stays neutral. The hole's periodic images are removed by this study's own model of a Gaussian charge between grounded plates, with the oxide's calculated optical permittivity. The metal's electrons screen the hole, partly on its own atom, whose gain is counted in the bands within about 1 eV of the Fermi level. Holes are made only in the metal and within about 5.5 Å of it, since in so small a cell a further one and its images can pull the oxide's conduction band down to the Fermi level. The defect has the lowest form that a search found near its site, from starts that were built by rule or proposed by learned potentials. It's named as it was built, and its bonds show what it became. Only a few of the added and near atoms have a hole. Most near ones were picked for a bond to an added atom or for the largest change of their potential in our DFT code, so they aren't typical. The Fermi level sets its charge. Its own images are removed by that model too, with the static permittivity and a charge that is fitted to the far atoms' levels. The PAW files are Al_GW, Hf_sv_GW, N, O and Ti_sv. Where mixing didn't settle, a run went on by direct minimisation, and any error from FEXCP is that first try's.", "known_errors": "Against measurements, this study's HSE06 values (r²SCAN's at metals) were off on average by 0.32 eV (28.4%) in 55 shifts of atoms at interfaces or defects (with the right sign in 50 of the 51 of 0.3 eV or more), 0.33 eV (12.1%) in 16 shifts between layers (with the right sign in 16 of the 16 of 0.3 eV or more) and 0.42 eV (42% of a typical shift of 1 eV) in 38 lines counted from another element's or from a metal's Fermi level. Our marks are 25% with nine right signs in ten for each of the first two groups, and 0.5 eV for the third. By those, the first misses. Without GeO₂'s values, whose miss led us to change Ge's PAW file, the first group was 0.29 eV (26.6%) off, and the first misses. 49 more measured values have no calculated one. A measured peak's assignment to a bonding is itself often inferred, and some were measured on another shell, as Ga's and Ge's 3d. Of the shifts in the first two groups, O's 12 were 0.50 eV (32.1%) off. As a test of the frozen core, HSE06's shifts between gas molecules were set against all-electron ΔSCF in PySCF: Al 2p was, on average over 2 shifts, 0.15 eV (12%) off; Ti 2p was, in one shift, 0.29 eV (7%) too large; O 1s was, on average over 15 shifts, 0.02 eV (1%) off. The oxide's binding energies include this model's interface dipole, and are probably too high: against 18 measurements, such stacks' barriers for electrons in our DFT code's HSE06 were 0.8 eV off on average (25%) with oxidised interfaces and 1.3 eV (42%) with stoichiometric ones, mostly too low. In r²SCAN, in two stacks on Ru, a 4 × 4 mesh of k-points lowered the metal's line by 0.12 to 0.13 eV, which can be most of a metal atom's shift, and six of the oxide's by up to 0.06 eV (6% of a shift of 1 eV). In four stacks, twice the area moved eight of the oxide's lines by −0.07 to +0.12 eV. It raised most those whose hole draws part of an electron into the oxide, as happens where the barrier is low. ", "notes": ["With the defect, Al297 lies 2.4 Å from the site of N107, on which it was put; 11 bonds beyond the defect's own atoms have formed or broken, so the changes include a rearrangement of the stack."], "conventions": "A shift is positive where the binding energy is higher, and counts from a layer's mean line in the clean stack: Ti 2p from that of the electrode and O 1s from that of the monoclinic HfO₂(010). A mean line is that of the layer's regular inner atoms, with their mean initial state and the mean screening of up to three of them. In the oxide they are those 3 to 5.5 Å from the metal, which screens them more than it would a thick film, and so unevenly that this zero is uncertain by a few tenths of an eV. A shift's initial-state part is that of the core's Kohn–Sham level in the ground state, and its final-state part is the rest, which comes from how the hole is screened. Each binding energy is calculated as a difference from the same line in a gas, and put on an absolute scale by the measured Al 2p at 79.33 eV in Al(C₅H₇O₂)₃ (as given in Schaaf, Lawrence Berkeley Laboratory preprint LBL-4176, 1975, on an old scale that is probably about 0.2 eV low), Ti 2p₃/₂ at 465.4 eV in TiCl₄ (as given in Kahk, Faraday Discuss., 236, 364, 2022) and O 1s at 539.9 eV in H₂O (as given in Huang, J. Chem. Theory Comput., 20, 7990, 2024). A shift uses no measured value. Bader charges are our DFT code's, in r²SCAN, without the hole. Atoms keep their numbers in the clean stack. A depth counts from the plane that divides two layers, which an interface's own atoms can lie on either side of. Added atoms follow the last. A change is an atom's binding energy with the defect, less its own in the clean stack. Places in Å count from the defect's centre, with z across the layers.", "mean_lines_of_the_clean_stack": [{"line": "Ti 2p", "layer": "electrode", "inner_atoms": 12, "of_which_a_hole_counts_in_the_mean": 1, "shift_eV": "the zero", "Ti 2p₃/₂ binding energy from the Fermi level, eV": {"r²SCAN": 454.97, "LAK": 454.84, "PBEsol": 455.43}, "standard_deviation_of_their_initial_state_shifts_in_PBEsol_eV": 0.02}, {"line": "O 1s", "layer": "monoclinic HfO₂(010)", "inner_atoms": 32, "of_which_a_hole_counts_in_the_mean": 3, "shift_eV": "the zero", "O 1s binding energy from the Fermi level, eV": {"r²SCAN": 530.87, "LAK": 530.89, "PBEsol": 530.91}, "standard_deviation_of_their_initial_state_shifts_in_PBEsol_eV": 0.19, "part of the line that is screening by the other layers, in the continuum model, eV": -0.27}], "the_same_atoms_in_the_clean_stack": [{"atom": "Ti119", "place": "in the electrode's outer plane at interface 1", "bonds_angstrom": {"O292": 1.94, "N116": 2.034, "N107": 2.081, "N117": 2.171, "N108": 2.192, "N89": 2.244}, "bader_charge": 2.04, "Ti 2p shift, eV": {"r²SCAN": 0.91, "LAK": 0.96, "PBEsol": 0.76}, "parts_of_PBEsol's_shift_eV": {"initial_state": 0.82, "final_state": -0.06}, "Ti 2p₃/₂ binding energy from the Fermi level, eV": {"r²SCAN": 455.88, "LAK": 455.8, "PBEsol": 456.19}}, {"atom": "O124", "place": "2.0 Å into the monoclinic HfO₂(010) from the electrode's outer plane at interface 1", "bonds_angstrom": {"Ti112": 1.961, "Hf136": 2.006, "Hf129": 2.2}, "bond_angles_degrees": [107, 125, 127], "bader_charge": -1.32, "O 1s shift, eV": {"r²SCAN": -0.55, "LAK": -0.54, "PBEsol": -0.54}, "parts_of_PBEsol's_shift_eV": {"initial_state": -0.15, "final_state": -0.39}, "O 1s binding energy from the Fermi level, eV": {"r²SCAN": 530.32, "LAK": 530.35, "PBEsol": 530.37}, "its_gain_of_electrons_with_the_hole_in_r²SCAN": -0.01}], "with_the_defect": [{"place": "2.4 Å into the monoclinic HfO₂(010) from the electrode's outer plane at interface 1", "new_bonds_angstrom": {"N98–Hf131": 2.78, "N99–Hf132": 2.61, "N100–Hf136": 2.75, "O121–Hf136": 2.07, "O122–Hf131": 2.49, "O123–Al297": 1.93, "O124–Al297": 1.87, "O125–Hf136": 2.23, "O126–Hf130": 2.44, "O128–Al297": 1.98, "O146–Al297": 1.84, "O292–Al297": 1.9}, "broken_bonds_angstrom": {"Hf132–O148": 3.14, "Hf136–O142": 3.48, "Hf136–O146": 3.2, "O258–Hf278": 3.05}, "atoms_with_a_hole": [{"atom": "Al297", "which": "added", "place": "2.4 Å into the monoclinic HfO₂(010) from the electrode's outer plane at interface 1", "bonds_angstrom": {"O146": 1.841, "O124": 1.868, "O292": 1.905, "O123": 1.927, "O128": 1.981}, "bader_charge": 2.55, "Al 2p binding energy from the Fermi level, eV": {"r²SCAN": 75.28, "LAK": 75.4, "PBEsol": 75.13}, "its_gain_of_electrons_with_the_hole_in_r²SCAN": 0.03}, {"atom": "Ti119", "which": "3.2 Å from the defect's centre", "place": "in the electrode's outer plane at interface 1", "bonds_angstrom": {"N117": 1.961, "N116": 2.071, "N89": 2.09, "O292": 2.091, "N108": 2.116}, "bader_charge": 1.77, "Ti 2p shift, eV": {"r²SCAN": 0.29, "LAK": 0.34, "PBEsol": 0.18}, "parts_of_PBEsol's_shift_eV": {"initial_state": 0.16, "final_state": 0.02}, "Ti 2p₃/₂ binding energy from the Fermi level, eV": {"r²SCAN": 455.26, "LAK": 455.18, "PBEsol": 455.61}, "change_eV": {"r²SCAN": -0.62, "LAK": -0.62, "PBEsol": -0.58}, "parts_of_PBEsol's_change_eV": {"initial_state": -0.66, "final_state": 0.08}}, {"atom": "O124", "which": "bonded to the added Al", "place": "2.0 Å into the monoclinic HfO₂(010) from the electrode's outer plane at interface 1", "bonds_angstrom": {"Al297": 1.868, "Hf136": 2.081, "Ti112": 2.082, "Hf129": 2.56}, "bader_charge": -1.49, "O 1s shift, eV": {"r²SCAN": 0.3, "LAK": 0.32, "PBEsol": 0.26}, "parts_of_PBEsol's_shift_eV": {"initial_state": 0.53, "final_state": -0.27}, "O 1s binding energy from the Fermi level, eV": {"r²SCAN": 531.17, "LAK": 531.21, "PBEsol": 531.17}, "its_gain_of_electrons_with_the_hole_in_r²SCAN": -0.01, "change_eV": {"r²SCAN": 0.85, "LAK": 0.86, "PBEsol": 0.8}, "parts_of_PBEsol's_change_eV": {"initial_state": 0.68, "final_state": 0.12}}], "near_atoms_angstrom": {"Al297": [0.0, 0.0, 0.0], "O146": [-0.3, -0.08, 1.82], "O124": [-1.8, 0.38, -0.34], "O292": [-0.12, -1.88, -0.28], "O123": [1.88, -0.22, -0.36], "O128": [0.25, 1.91, -0.47], "Hf130": [2.01, -2.14, 0.48], "Hf136": [-1.83, 2.33, 0.39], "O141": [2.32, -0.51, 2.04], "O140": [-0.11, 2.63, 1.76], "Ti119": [-0.26, -2.14, -2.35], "Hf156": [0.94, 1.12, 2.92], "Ti112": [-2.16, 0.54, -2.39], "Ti118": [2.24, -0.31, -2.38], "Ti111": [0.4, 2.3, -2.42], "Hf129": [-2.95, -1.73, 0.52], "N108": [-2.29, -1.56, -2.31]}, "PBEsol's initial-state changes of the near atoms' lines, with no hole, eV": {"O146 1s": -0.31, "O124 1s": 0.68, "O292 1s": 0.48, "O123 1s": 0.57, "O128 1s": 0.5, "Hf130 4f": 0.19, "Hf136 4f": 0.76, "O141 1s": -0.09, "O140 1s": -0.03, "Ti119 2p": -0.66, "Hf156 4f": 0.33, "Ti112 2p": -0.53, "Ti118 2p": -0.46, "Ti111 2p": -0.57, "Hf129 4f": 0.15, "N108 1s": 0.12}}], "agreement_of_the_functionals_on_the_changes": {"margin": 0.1, "all methods": {"on_each_atom's_sign": {"agree": 2, "disagree": 0}, "on_each_pair's_order": {"agree": 1, "disagree": 0}}, "LAK against r²SCAN": {"on_each_atom's_sign": {"agree": 2, "disagree": 0}, "on_each_pair's_order": {"agree": 1, "disagree": 0}, "mean_difference": 0.005, "mean_absolute_difference_as_percent_of_the_mean_size": 0.7, "mean_absolute_difference_in_changes_between_atoms_as_percent_of_their_mean_size": 0.7}, "PBEsol against r²SCAN": {"on_each_atom's_sign": {"agree": 2, "disagree": 0}, "on_each_pair's_order": {"agree": 1, "disagree": 0}, "mean_difference": -0.005, "mean_absolute_difference_as_percent_of_the_mean_size": 6.1, "mean_absolute_difference_in_changes_between_atoms_as_percent_of_their_mean_size": 6.1}}, "median minutes for one hole on 32 CPUs, with each functional starting from the last one's orbitals": {"PBEsol": 11.3, "r²SCAN": 9.2, "LAK": 21.8}, "run_times": ["single points of the ground state in VASP, in PBEsol, then r²SCAN, then LAK, 2 runs (296 atoms): 2,942 to 3,055 s each on 32 vCPUs (AMD EPYC).", "single points with a core hole in VASP, in PBEsol, then r²SCAN, then LAK, 9 runs (296 atoms): 1,649 to 5,378 s each on 32 vCPUs (AMD EPYC, Intel Xeon)."]}